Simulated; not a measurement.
{"formula": "Ni3In", "space_group": "P6_3/mmc", "property": "core-level shift in X-ray photoemission", "of": {"line": "In 3d", "reference": "indium, in space group 139"}, "method": {"name": "r²SCAN without spin–orbit coupling, with a core electron lifted to the Fermi level on one atom in a supercell of 64 atoms, and the valence electrons relaxed (ΔSCF). Our own script subtracts the reference crystal's result", "program": "VASP 6.6.1", "known_error": "Our only tests on magnets were ten lines of Fe, Co, Ni, NiO, Co₃Sn₂S₂, CuBi₂O₄ and VN (to which r²SCAN gives moments), of which divalent Cu's lay 1.5 eV below the measured one, and the others from 0.7 below to 0.4 above, while in ionic oxides without moments most lines were about 1 eV too high."}, "notes": ["A positive shift is a higher binding energy than the reference's. The initial-state part is from the level's depth in the ground state, and the screening part is positive where the hole is screened less well than in the reference. Satellites, vibrations and surfaces are left out.", "The level's depth is from the crystal's own cell, and the screening part from two runs of the supercell with the same settings, with the hole and without. There the hole's atom is a species of its own, and the others may have softer PAW files.", "The reference was calculated at its measured structure."], "caution": "The crystal's structure or ground state is in some doubt; see the notes after the results.", "structure": {"cell": {"a": 5.298, "c": 4.176}, "sites": [["Ni", "6h", 0.844, 0.688, 0.25], ["In", "2c", "1/3", "2/3", 0.25]], "relaxed_in": "r²SCAN", "starting_structure": "a calculated one from the Materials Project"}, "values": {"binding_energy_from_the_fermi_level_eV": 443.29, "binding_energy_shift_eV": -0.61, "initial_state_part_eV": -0.68, "screening_part_eV": 0.07, "counted_from": "the Fermi level", "reference_counted_from": "the Fermi level"}, "ground_state": {"method": "r²SCAN", "program": "our DFT code", "energy_above_hull_meV_per_atom": 51, "magnetic_order": "antiferromagnetic"}, "notes_on_the_results": {"notes": ["The spins were started in the crystal's antiferromagnetic order. The reference, indium, is calculated with no moments allowed, so any shift includes what the moments themselves do.", "The remaining notes are on the crystal's structure and ground state.", "DFT often gives a metal weak moments that the real one lacks, so this one's may not be real.", "In its magnetic order, a distortion strains the crystal by up to 0.3% and shifts atoms by up to 0.01 Å, which is averaged out in the structure that is given."]}, "run_times": {"this_property": ["VASP, r²SCAN ground state with its core levels, 2 runs: 42 s (1 atom, 20×20×20 k-mesh) and 18 min (16 atoms, 432 k-points, spin-polarised) on 16 vCPUs (AMD EPYC).", "VASP, r²SCAN ΔSCF core-level binding energy from a ground state and a core-hole run, 2 runs: 4.8 min (27 atoms, 75 k-points) and 55 min (64 atoms, 32 k-points, spin-polarised) on 16 vCPUs (AMD EPYC).", "Together these used 21 vCPU-hours.", "Its runs, timed or not, include those on its reference."]}}